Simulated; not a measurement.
{"formula": "Ni3S4", "space_group": "Fd-3m", "property": "relaxed structure and ground state", "method": {"name": "r²SCAN+D3", "program": "dft", "in_general": "The crystal is relaxed with density functional theory in a plane-wave PAW code, using r²SCAN+D3, with spin. That is r²SCAN, a meta-GGA functional, with the D3(BJ) correction for dispersion forces. DFT starts from a learned potential's guess (PET-MAD or PET-OMat) where that lies near the starting structure, and from the starting structure too where the guess goes far. A few collinear magnetic orders are tried wherever a moment survives, and the relaxation keeps the starting symmetry unless such an order lowers it. All this is at 0 K, for perfectly ordered crystals, without zero-point energy, spin–orbit coupling or a Hubbard U. D3 adds an attraction between pairs of atoms, whose strength goes by their elements and their numbers of neighbours. It is used with Becke–Johnson damping and without its three-body term. D4 has one, but its pair terms differ too, since they depend on charges and have other fitted numbers. In the binding between layers, chains or molecules, that difference outweighed the triples in about half of 38 crystals that we compared. For some elements the pairs' strength can change abruptly with the number of neighbours, which put steps of up to 75 meV per atom in the energies of their measured crystals as we scaled the cells. Such steps turned up with Cr, Mn, Fe, Co, Ni, Ge, Mo, Tc, Ru, Pd, In, Sn, W, Re, Tl and Pb, though seldom with some of them.", "caveats": ["In our tests, without D3, r²SCAN made most magnetic metals' net moments too large, a few by over half. A weak moment can be several times too large, and even a large one may not be real.", "The ground state's runs didn't search the filling of the open d or f shell, so a state of lower energy, perhaps with a gap, may have been missed."]}, "notes": ["In our tests, without D3, r²SCAN made most magnetic metals' net moments too large, a few by over half. A weak moment can be several times too large, and even a large one may not be real.", "The dispersion term of r²SCAN+D3 can change abruptly with an atom's number of neighbours. As we scaled measured crystals' cells, this put steps of up to 15 meV per atom in the energies of some with Ni. We didn't check this crystal or its elements' references for such a step. One could make its cell and energy wrong."], "caution": "Some of these results are doubtful; see the notes after them.", "structure": {"origin_choice": 2, "cell": {"a": 9.371}, "sites": [["Ni", "8a", 0.125, 0.125, 0.125], ["Ni", "16d", 0.5, 0.5, 0.5], ["S", "32e", 0.2582, 0.2582, 0.2582]], "relaxed_in": "r²SCAN+D3", "starting_structure": "a measured one from the Crystallography Open Database", "before_relaxation": {"space_group": "Fd-3m", "origin_choice": 2, "cell": {"a": 9.457}, "sites": [["Ni", "8a", 0.125, 0.125, 0.125], ["Ni", "16d", 0.5, 0.5, 0.5], ["S", "32e", 0.26, 0.26, 0.26]]}}, "values": {"volume_Å3_per_atom": 14.69, "density_g_per_cm3": 4.91, "formation_energy_eV_per_atom": -0.51, "band_gap_eV": 0.0, "magnetic_order": "ferrimagnetic", "net_spin_moment_μB_per_formula_unit": 0.27, "largest_atomic_spin_moment_μB": 0.36}, "measured": ["Measured at an unlisted temperature: a = 9.457 Å (Arkiv for Mineralogi och Geologi 24, 1, 1947; COD 9009863). Cells that old were often given in kX units, and so may be 0.2% too short. The relaxed volume is 2.7% smaller. In the measured cell, the relaxed fractional coordinates put every atom within 0.03 Å of its measured place."], "notes_on_the_results": {"notes": ["Relaxed Ni₃S₄: space group Fd-3m, 14 atoms in the primitive cell, 14.69 Å³ per atom, 4.91 g/cm³", "Neighbours: Ni1 has 4 S at 2.16 Å [NiS₄ tetrahedron]. Ni2 has 6 S at 2.27 Å [NiS₆ octahedron, angles 86 to 94°]. S has 4 Ni (1 at 2.16 and 3 at 2.27 Å). The shortest Ni–Ni distance is 3.31 Å.", "Formation energy: −0.510 eV per atom, from ferromagnetic fcc Ni (space group Fm-3m) and orthorhombic S₈ (space group Fddd).", "D3's coefficients for Ni aren't steady in this crystal. As its lengths go from 85% to 102%, their change moves D3's energy by 10.2 meV per atom, by the program s-dftd3. In our tests of HSE06+D3, crystals in which it moved by over 8 meV per atom typically came out 2% larger in volume than in r²SCAN+rVV10, and others 3% smaller. So this cell and its energy may be false.", "Magnetism: ferrimagnetic, with a net moment of 0.27 μB per formula unit (μ₀M = 0.031 T). Spins are parallel out to 3.31 Å, and opposed in all of the Ni1–Ni2 pairs at 3.88 Å and in none of the Ni1–Ni1 pairs at 4.06 Å. The moments within atomic spheres, whose radii are about 0.4 of each atom's shortest bond and so grow with it, are Ni1 −0.36, Ni2 0.35 μB. DFT often gives a metal weak moments that the real one lacks, so these may not be real.", "This is the lowest state found from 11 collinear starts. On the structure relaxed from parallel spins, rougher runs with fewer k-points give the states these energies in meV per Ni, by the share of pairs that are opposed: this order (all of Ni1–Ni2 at 3.88 Å and none of Ni2–Ni2 at 6.63 Å), 0; half of Ni2–Ni2 at 6.63 Å (0.3 μB on only 1/6 of the Ni), +6.2; no moments, +6.4. Some spins of a parallel start turned over by themselves, so there is no relaxed parallel state to compare with.", "Band gap (r²SCAN+D3): none, so it is a metal. The density of states at the Fermi level, averaged over about 0.1 eV, is 0.40 per eV per atom. Its spin polarisation is 56%, in favour of the majority spin."], "on_the_method": {"caveats": ["D3's coefficients for Ni aren't steady in this crystal. As its lengths go from 85% to 102%, their change moves D3's energy by 10.2 meV per atom, by the program s-dftd3. In our tests of HSE06+D3, crystals in which it moved by over 8 meV per atom typically came out 2% larger in volume than in r²SCAN+rVV10, and others 3% smaller. So this cell and its energy may be false.", "D3's coefficients change steeply with this crystal's size, which may have given it a false cell, energy, modulus or magnetic order."]}}, "run_times": {"this_calculation": ["r²SCAN+D3 single point, 5 runs (14 atoms): from 4 s (6×6×6 k-mesh, light settings) to 13 s (432 k-points, spin-polarised) on 4 vCPUs (AMD EPYC), summing to 39 s.", "r²SCAN+D3 single point, 2 runs (28 atoms, 108 k-points, spin-polarised, light settings): 24 to 30 s each on 16 vCPUs (AMD EPYC).", "r²SCAN+D3 relaxation (14 atoms, 6×6×6 k-mesh, spin-polarised, 5 steps): 7 s on 16 vCPUs (AMD EPYC).", "r²SCAN+D3 single point, 2 runs (14 atoms, 6×6×6 k-mesh, spin-polarised, light settings): 31 to 82 s each on 16 vCPUs (AMD EPYC).", "r²SCAN+D3 single point, 4 runs (14 atoms, 6×6×6 k-mesh, spin-polarised, light settings): 23 s to 3.4 min each on 4 vCPUs (AMD EPYC), summing to 5.6 min.", "r²SCAN+D3 single point with band energies (14 atoms, 432 k-points, bands at 45 k-points, spin-polarised): 8 s on 16 vCPUs (AMD EPYC).", "s-dftd3, D3 dispersion energies at several volumes (14 atoms): 1 s on 4 vCPUs (AMD EPYC).", "Together these used 74 vCPU-minutes."]}}